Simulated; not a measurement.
{"formula": "CaMg2S3", "space_group": "P-3m1", "property": "relaxed structure and formation energy", "method": {"name": "r²SCAN", "program": "dft", "known_error": "On compounds other than oxides and halides in our tests, it missed measured formation enthalpies by 0.06 eV per atom and volumes by 1.6% on average. Its competing phases and elements may have used any of our builds. Put on one zero, their energies agreed within 0.13 meV per atom in nine of ten, but about one magnetic run in fifty ended in another state."}, "notes": ["A learned potential took the relaxation's first steps, and DFT finished it. No distortion of lower symmetry was looked for, except any that an order of spins or orbitals brings, so the crystal may be unstable against one.", "The hull is built from a list of measured and predicted phases of these elements, in the same method. Most of those were relaxed by a learned potential and then loosely by DFT, which in a few left the potential's cell as it was.", "A label such as S1 counts that element's sites, in the structure's order.", "The formation energy is relative to fcc Ca, hcp Mg and orthorhombic S₈.", "Our list of phases has no other structure of this formula, so none was compared.", "The gap in r²SCAN is typically 20 to 30% too narrow, by our tests."], "structure": {"cell": {"a": 3.796, "c": 9.31}, "sites": [["Ca", "1a", 0, 0, 0], ["Mg", "2d", "1/3", "2/3", 0.3408], ["S", "1b", 0, 0, 0.5], ["S", "2d", "1/3", "2/3", 0.815]], "relaxed_in": "r²SCAN", "before_relaxation": {"source": "a calculated one from the Open Quantum Materials Database", "space_group": "P-3m1", "cell": {"a": 3.803, "c": 9.311}, "sites": [["Ca", "1a", 0, 0, 0], ["Mg", "2d", "1/3", "2/3", 0.3407], ["S", "1b", 0, 0, 0.5], ["S", "2d", "1/3", "2/3", 0.8149]]}}, "values": {"formation_energy_eV_per_atom": -1.91, "energy_above_hull_meV_per_atom": 28, "cohesive_energy_eV_per_atom": 4.3, "band_gap_eV": 3.28, "gap_is_direct": false, "least_direct_gap_eV": 3.97, "density_g_per_cm3": 2.64, "volume_Å3_per_atom": 19.36, "magnetic_order": "none", "dimensions_of_bonding": 3, "is_polar": false, "nearest_neighbours_Å": {"Mg–S": 2.63, "Ca–S": 2.79}, "neighbours": {"Ca": "6 S at 2.79 Å [CaS₆ octahedron, angles 86 to 94°]", "Mg": "6 S (3 at 2.63 and 3 at 2.65 Å) [MgS₆ octahedron]", "S1": "6 Mg at 2.65 Å", "S2": "3 Mg at 2.63 Å and 3 Ca at 2.79 Å"}, "shortest_distances_of_other_pairs_Å": {"Mg–Mg": 3.69, "Ca–Ca": 3.8, "Ca–Mg": 3.86}, "lowest_mixture_of_other_formulas": [{"formula": "MgS", "space_group": "Fm-3m", "share_of_atoms": 0.667, "formation_energy_eV_per_atom": -1.677, "structure_is_from": "the Materials Project"}, {"formula": "CaS", "space_group": "Fm-3m", "share_of_atoms": 0.333, "formation_energy_eV_per_atom": -2.461, "structure_is_from": "the Materials Project"}], "energy_above_that_mixture_meV_per_atom": 28}, "notes_on_the_results": {"notes": ["Through its 6 S, Ca shares edges with 6 Ca and 6 Mg, and corners with 6 Mg. Through its 6 S, Mg shares edges with 3 Ca and 9 Mg, and corners with 3 Ca and 3 Mg (Mg–S–Mg 180°).", "The relaxed crystal is itself among the listed phases, one from OQMD.", "No moments survive from a start with parallel spins.", "The band gap is indirect, from Γ to M. The least direct gap lies at M."]}, "run_times": {"relaxation_and_ground_state": ["The learned potential PET-MAD, first guess at the structure, which DFT may not use (6 atoms): 14 s on 4 vCPUs (Intel Xeon).", "r²SCAN single point, 2 runs (6 atoms): 6 s (72 k-points, spin-polarised) and 8 s (400 k-points) on 4 vCPUs (AMD EPYC).", "r²SCAN relaxation (6 atoms, 72 k-points, 4 steps): 9 s on 4 vCPUs (AMD EPYC).", "r²SCAN single point with band energies, 3 runs (6 atoms, 72 k-points): from 5 s (bands at 15 k-points) to 14 s (bands at 99 k-points) on 4 vCPUs (AMD EPYC), summing to 28 s.", "Together these used 4.3 vCPU-minutes."]}}